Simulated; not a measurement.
{"formula": "CaSc2O4", "space_group": "Cmcm", "property": "point defect", "of": {"defect": "interstitial Ca"}, "method": {"name": "r²SCAN supercell at one k-point, searched from several starting structures in PBEsol, relaxed in VASP, given its energies by single points in our DFT code, corrected for its size, and set against HSE06's band edges", "program": "VASP 6.6.1 for the supercells' structures, with our DFT code for their energies, our DFT code for the band edges and the permittivity, and pydefect 0.10.1 for the correction", "known_error": "This sort of defect wasn't checked systematically, but donors' levels deeper than 0.1 eV were 0.4 eV from measured ones on average, and anion vacancies' 0.6 eV; formation energies were 0.5 eV off for Schottky and Frenkel pairs, nearly all in halides, and a like calculation of neutral oxygen vacancies was 0.8 eV off. All those tests but the oxygen vacancies' had VASP's energies for the supercells, and not our DFT code's. The cells weren't relaxed again in our DFT code, which would usually change the energies only slightly."}, "notes": ["Charges from +2 to 0 were calculated, in a supercell of 98 atoms whose images lie 10.3 Å apart. There, at one mean-value k-point, away from Γ, VASP relaxed six defect structures with PBEsol, and then, with r²SCAN, the best at each charge that the defect held. A relaxation stops, often at its first step in the second functional, once it is predicted to gain under 4 meV more in the first or 8 meV in the second, and that gain is counted. One that runs out of steps may have up to 50 meV left. The size correction (after Kumagai and Oba) uses a static permittivity of 18 to 23 by axis.", "The remaining notes are on the crystal's structure and ground state.", "The gap in r²SCAN is typically 20 to 30% too narrow, by our tests."], "caution": "Some of these results are doubtful; see the notes after them.", "values": {"host_band_gap_eV": 4.49, "stable_charges": [2, 1, 0], "further_charges_may_be_stable": true, "transition_levels": [{"charges": "+2/+1", "above_valence_band_eV": 4.37, "below_conduction_band_eV": 0.12, "kind": "shallow donor"}, {"charges": "+1/0", "above_valence_band_eV": 4.46, "below_conduction_band_eV": 0.03, "kind": "shallow donor"}], "formation_energy_with_fermi_level_at_valence_band_top_eV": {"+2": -3.74, "+1": 0.63, "0": 5.08}, "formation_energy_with_fermi_level_in_mid_gap_eV": 0.75, "growth_for_these_energies": {"favours_the_defect": "most", "chemical_potentials_from_elements_at_0_K_eV": {"Ca": -0.01}, "in_equilibrium_with": ["elemental Sc", "solid CaO from the Materials Project"]}, "opposite_growth": {"chemical_potentials_from_elements_at_0_K_eV": {"Ca": -5.34}, "in_equilibrium_with": ["O₂ gas at 1000 K and 1 bar", "solid Sc₂O₃ from the Materials Project"], "adds_to_formation_energy_eV": 5.34}}, "structure": {"cell": {"a": 3.111, "b": 10.277, "c": 10.363}, "sites": [["Ca", "4c", 0, 0.1121, 0.25], ["Sc", "8f", 0, 0.3663, 0.0724], ["O", "4a", 0, 0, 0], ["O", "4c", 0, 0.4505, 0.25], ["O", "8f", 0, 0.2657, 0.61]], "relaxed_in": "r²SCAN", "starting_structure": "a calculated one from the Alexandria database"}, "ground_state": {"method": "r²SCAN", "program": "our DFT code", "energy_above_hull_meV_per_atom": 16, "magnetic_order": "none"}, "notes_on_the_results": {"notes": ["Aligned by the mean electrostatic potential, HSE06's valence-band top lies 0.70 eV below r²SCAN's, and its conduction-band bottom 0.46 eV above r²SCAN's, whose gap is 3.32 eV with the supercell's settings. Unless it is said below, a deep level stays put while those edges move, so its depth changes by that edge's shift.", "The formation energies and levels are from single points in our DFT code with r²SCAN, at the same k-point, on the structures that VASP relaxed: the perfect cell's and the defect's at a charge of +2. The elements' energies are our DFT code's too, as the chemical potentials are. The structures, the spins, the orbitals that decide which states count and the band masses are VASP's. So are r²SCAN's own gap and band edges above.", "The level (+2/+1) is shallow: no deeper state of its electron was found by a search that began in PBEsol, and a hydrogen-like model with a calculated band mass of 0.88 free-electron masses binds it by roughly 0.12 eV. The level (+1/0) is shallow: no deeper state of its electron was found by a search that began in PBEsol, and a hydrogen-like model with a calculated band mass of 0.88 free-electron masses binds it by roughly 0.029 eV.", "At a charge of +2, it has 6 O at 2.17 to 2.43 Å and 1 Sc at 2.63 Å, and one Sc atom has moved 2.4 Å away from it.", "From its element at 0 K, whatever else that would form, it costs 0.01 eV less.", "No run was made at a negative charge, since the search stops where PBEsol shows no level of the defect's own for more electrons, so such a state isn't ruled out.", "O₂ is taken as no richer than at 1000 K and 1 bar, and all else is at 0 K. With the Fermi level less than 1.87 eV above the valence-band top its energy is below zero, so it would form until it had pushed the Fermi level back.", "Only its likeliest places were calculated, so a lower one may have been missed. At a charge of +2 it has pushed one Sc so far that it may have taken that atom's site, and left that atom as the interstitial. The two may then cost less apart. Only the nearest neighbours are listed, so longer bonds may be left out. HSE06 often makes so wide a gap too narrow, by a few tenths of an eV or, in the widest, by over 2 eV, so levels may lie further from one edge or both than is given, and one just inside the true gap may be missed. The edges' error also passes into the formation energies of charged states, and of those with a shallow or localised carrier.", "The remaining notes are on the crystal's structure and ground state.", "The crystal lies 16 meV per atom above another structure of this formula, a measured one (COD 1528585) in space group Pnma."]}, "run_times": {"this_property": ["Our DFT code, r²SCAN single point (14 atoms, 80 k-points): 13 s on 4 vCPUs (AMD EPYC).", "Our DFT code, HSE06 single point (14 atoms, 48 k-points): 42 s on 16 vCPUs (AMD EPYC).", "Our DFT code, r²SCAN single point with band energies (14 atoms, 108 k-points, bands at 4 k-points): 12 s on 4 vCPUs (AMD EPYC).", "Our DFT code, r²SCAN DFPT Γ-point phonons, permittivity and Born charges with their ground state (14 atoms, 80 k-points, further k-points of its own for the field's response): 26 s on 16 vCPUs (AMD EPYC).", "pydefect, finite-size charge corrections, 6 runs: 2 to 3 s each on 4 vCPUs (AMD EPYC), summing to 15 s.", "Our DFT code, r²SCAN single point, 2 runs (1 k-point): 42 s (99 atoms, charged cell) and 2.0 min (98 atoms) on 4 vCPUs (Intel Xeon).", "Its runs, timed or not, include those on the perfect crystal, and any on an element, but not those behind its hull of competing phases."]}}